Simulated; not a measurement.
{"formula": "Ca3La3Sn4", "space_group": "Amm2", "property": "Bader charges", "method": {"name": "r²SCAN, with Bader's analysis of the density", "program": "our DFT code", "known_error": "In our tests on over 100 crystals, our DFT code's and VASP's mean charges of an element differed by 0.01 e in the median, and by about 0.3 e at most, in perchlorates, where our DFT code's match a calculation with all the electrons."}, "notes": ["Sites are numbered by element in the order of the structure's list, and are given only where an element's atoms differ by 0.05 e or more.", "A Bader charge is not an oxidation state: in a salt it's usually smaller, and in an alloy it also counts how the atoms share the space.", "Our own script averages the atoms' charges, and gives any maximum of the density on a bond between two like atoms of a non-metal or metalloid to those atoms.", "Electrons between the atoms, as in an electride, count as an atom's unless the density has a maximum there.", "The values leave out spin–orbit coupling."], "caution": "The crystal's structure or ground state is in some doubt; see the notes after the results.", "structure": {"cell": {"a": 4.762, "b": 11.691, "c": 11.681}, "sites": [["Ca", "2a", 0, 0, 0], ["Ca", "4e", 0.5, 0.249, 0.0766], ["La", "2a", 0, 0, 0.6566], ["La", "4d", 0, 0.174, 0.3268], ["Sn", "2b", 0.5, 0, 0.203], ["Sn", "2b", 0.5, 0, 0.4514], ["Sn", "4e", 0.5, 0.1247, 0.8266]], "relaxed_in": "r²SCAN", "starting_structure": "a calculated one from the Alexandria database"}, "values": {"mean_charges_e": {"Ca": 1.28, "La": 1.04, "Sn": -1.74}, "charges_of_unlike_sites_e": {"Ca1": 1.35, "Ca2": 1.25, "La1": 0.72, "La2": 1.21, "Sn1": -1.77, "Sn2": -1.69, "Sn3": -1.76}, "mean_basin_volumes_Å3": {"Ca": 17.3, "La": 32.2, "Sn": 44.1}}, "ground_state": {"method": "r²SCAN", "program": "our DFT code", "energy_above_hull_meV_per_atom": 32, "magnetic_order": "ferromagnetic", "kind_of_order_is_decided_in_this_method": false}, "notes_on_the_results": {"notes": ["The remaining notes are on the crystal's structure and ground state.", "The magnetic order is undecided, since no order with opposed spins was tried. DFT often gives a metal weak moments that the real one lacks, so this one's may not be real."]}, "run_times": {"this_property": ["Our DFT code, r²SCAN single point with Bader charges (10 atoms, 252 k-points, spin-polarised): 70 s on 16 vCPUs (AMD EPYC)."]}}